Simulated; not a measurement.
{"property": "capture of carriers at a defect's level", "host": "4H-SiC", "formula": "SiC", "space_group": "P6_3mc", "defect": "F on a site of C next to Ga on a site of Si", "symbol": "F_C–Ga_Si", "level": "(+2/+1)", "lies_on": "the hexagonal site of Si and the quasi-cubic site of C", "series": ["Capture at the levels of F_C–Ga_Si in 4H-SiC", "Capture at the (+2/+1) level of F_C in 4H-SiC, alone and with a neighbouring defect", "Capture at the (+2/+1) level of Ga_Si in 4H-SiC, alone and with a neighbouring defect"], "method": "Every value is calculated by DFT, and not measured, in our plane-wave PAW DFT code. Each is under its method's name: the screened hybrid HSE06; DD-r²SCAN, which is r²SCAN with a share of 1/ε∞ = 0.151 of unscreened exact exchange; the middle-range hybrid HISS; or plain r²SCAN, whose gap is too narrow. The cell has 160 sites, on r²SCAN's lattice, with a shifted 2×2×2 k-mesh and smooth cutoffs centred on 510 eV (HSE06 and HISS) and 570 eV (DD-r²SCAN and r²SCAN). Each charge's start came from a search of many sites, shapes and spins in r²SCAN and HSE06, on an earlier build. HSE06 relaxed those starts. To find two states that a downhill path joins, one charge's structure is then given the other charge and relaxed. Each method relaxed both states at those spins, and followed each along the line through the minima, with closed shells kept unpolarised. Lower electronic states were searched for at both minima's structures, and not at the other points. The points take a looser SCF tolerance than the default, which moved a test's energy by under 0.2 meV. Where the carrier leaves its orbital on the defect, the difference of the two curves is extended as a straight line. Levels have Kumagai and Oba's correction (Phys. Rev. B 89, 195205), and count from that method's own band edges. The ions beyond the cell are added, as a second vibration that a point charge displaces, to the relaxation energies, Huang–Rhys factors, light, barriers and cross-sections. Cross-sections follow Alkauskas, Yan and Van de Walle (Phys. Rev. B 90, 075202), on each method's anharmonic curves. All take HSE06's electron–phonon coupling with the bands within 26 meV of the edge, uncorrected for the cell's charge, and a point charge's Sommerfeld factor at HSE06's harmonic mean mass. That analysis is by our own code. There is no spin–orbit coupling, dispersion term, vibrational entropy or narrowing of the gap by vibrations.", "lab_check": {"result": "This kind missed most of the marks that were set before it was compared with measurements. Only its levels passed. The figures are HSE06's, mostly for Si, Ge and GaN, and no gate oxide or silicon nitride was checked.", "levels": "Passed in HSE06 and DD-r²SCAN, and missed in the other two. 55 of 57 were found, and missed by 0.13 eV on average (10% of the gap), and by up to 0.67. DD-r²SCAN's missed by 0.13, HISS's by 0.18 and r²SCAN's by 0.28. Differences within a host missed by 0.14 eV, which is 90% of their mean size, though those over 0.2 eV had the right sign in 93% of pairs. The only three in oxides (Ga₂O₃ and ZnO) were all about 0.4 eV too shallow (34 to 71% of their depth). HSE06's gaps of GaN and AlN are 8% too narrow, and the other hybrids' 5 to 16% too wide. Oxides' gaps may be further off.", "relaxation_energies": "Missed. 20 were too large by 0.17 eV on average (53% of the measured mean), as an offset and not a factor, and the other hybrids' were larger still. In GaN about 0.07 eV of that comes from how the measured ones are defined. Changes within a host were good to 28%, and those over 0.1 eV had the right sign in 96% of pairs. Ten phonon energies were 37% too low, largely as they leave out the ions beyond the cell.", "light": "Missed. All 16 energies were too low, by 0.45 eV on average (17%; DD-r²SCAN's missed by 12% and HISS's by 11%) and by up to 1.3 in ZnO, though changes over 0.2 eV within a host all had the right sign. Ten widths in GaN were within 11% on average, but their order was unreliable.", "cross_sections": "Missed badly. 30 of 44 got a value. The 16 that release under three times their relaxation energy were off by a median factor of 10, and by up to 10⁵. The other 14 were off by a median factor of about 6,000, and by up to 10¹⁰ or more, nearly all too low, as were all 7 at attractive centres.", "barriers": "Missed. The cross-sections' own had a value for only 11, which missed by 0.02 eV on average, or as much as their size. Of the 16 classical barriers on the curves, 8 were under 0.1 eV, and the rest were 0.12 to 2.3 eV. So a high barrier or a small cross-section here doesn't show that the real capture is slow."}, "known_error": "A random sample, of 69 levels of 25 defects, was repeated in HSE06 in a cell about twice as large, at one k-point. In gaps over 2 eV the levels moved by 0.3% of the gap on average, the relaxation energies by 1.5% of their mean and the barriers by 5% of theirs. In narrower gaps those were 1.3%, 7% and 27%, the last mostly in a few cases. Cross-sections typically moved under twofold, but at worst by over 10⁵ (in Ge). By the later, fuller set of those repeats, about one in nine distances between the minima, and one in seven Huang–Rhys factors, moved by 10% or more. Searching 26 crossings in all coordinates changed their barriers by about 20% of their mean, and lowered 5 by over 0.1 eV. In a small cell, VASP's HSE06 repeated 172 sums of the two relaxation energies to 0.3% of their mean in the wider gaps, and to 0.5% in the narrower. In one more it ended in another electronic state, and was 55% higher. A barrier that rests on an extended curve is rough. Searching 61 defects again, with three times the random moves, found a lower state at 7 of their 183 stable charges (4%).", "definitions": "Q is the mass-weighted distance along the straight line from the higher charge's minimum (x = 0) to the lower's (x = 1). A charge's relaxation energy is its energy at the other's structure above its own minimum. Its phonon energy is from the cell's curvature along Q about that minimum, and its Huang–Rhys factor counts the phonons in its relaxation. A barrier on the curves is the least classical energy at which the two states meet, with the carrier at its band's edge. Tunnelling or a crossing off the line can make a real activation energy far lower, and a repulsive centre's field adds to it. Marcus's is (released − λ)²/4λ, for the mean relaxation energy λ, where the two are within twofold. A capture is inverted if it releases more than the final charge's relaxation energy. Light's energies are vertical ones, between the level and that band's edge. They're given where they lie in the gap and both charges keep the carrier on the defect, and don't show that it glows. A width is at half height, for a Gaussian. It takes one vibration along the line for all those in the cell, and so is narrower than they would give wherever soft and stiff ones both take part. A cross-section is for direct capture by many phonons alone, into one final structure, and is the coefficient over √(3kT/m), with the density-of-states mass. It leaves out capture through excited or hydrogen-like states, other vibrations, Auger capture and light, so a real one can be far larger. The carrier is taken to be in its band, though many oxides trap holes by themselves. A host's atom between the sites, with an empty site beside it, has sometimes just swung aside by about 1 Å, with its bonds whole. A small v is a vacancy.", "notes_with_values_in_HSE06_unless_they_name_another_method": ["Some of these results are doubtful; see the notes after them."], "band_gap_eV": {"HSE06": 3.14, "DD-r²SCAN": 3.5, "HISS": 3.68, "r²SCAN": 2.61}, "level_above_valence_band_eV": {"HSE06": 1.65, "DD-r²SCAN": 1.75, "HISS": 2.01, "r²SCAN": 1.21}, "distance_between_the_minima_u½Å": {"HSE06": 3.42, "DD-r²SCAN": 3.64, "HISS": 3.62, "r²SCAN": 3.4}, "longest_move_of_an_atom_Å": {"HSE06": 0.69, "DD-r²SCAN": 0.74, "HISS": 0.73, "r²SCAN": 0.69}, "part_of_each_relaxation_energy_from_ions_beyond_the_cell_eV": 0.09, "states": [{"charge": 2, "net_spin_μB": 0, "structure_in_HSE06": "One Ga lies on a 4-fold site of Si, with 3 C at 1.93 to 1.94 Å and 1 F at 2.37 Å. One F lies on a 4-fold site of C, with 2 Si at 1.87 to 2.06 Å and 1 Ga at 2.37 Å. Those two atoms are 2.37 Å apart.", "relaxation_energy_eV": {"HSE06": 0.74, "DD-r²SCAN": 0.83, "HISS": 0.9, "r²SCAN": 0.7}, "phonon_energy_meV": {"HSE06": 32, "DD-r²SCAN": 36, "HISS": 34, "r²SCAN": 33}, "Huang_Rhys_factor": {"HSE06": 21.0, "DD-r²SCAN": 21.0, "HISS": 25.0, "r²SCAN": 19.0}}, {"charge": 1, "net_spin_μB": 1, "structure_in_HSE06": "One Ga lies on a 4-fold site of Si, with 3 C at 1.93 to 1.95 Å and 1 F at 2.37 Å. One F lies 0.54 Å from a 4-fold site of C, with 2 Si at 1.86 to 1.89 Å and 1 Ga at 2.37 Å. Those two atoms are 2.37 Å apart.", "relaxation_energy_eV": {"HSE06": 0.49, "DD-r²SCAN": 0.59, "HISS": 0.63, "r²SCAN": 0.48}, "phonon_energy_meV": {"HSE06": 36, "DD-r²SCAN": 39, "HISS": 39, "r²SCAN": 37}, "Huang_Rhys_factor": {"HSE06": 12.0, "DD-r²SCAN": 14.0, "HISS": 15.0, "r²SCAN": 12.0}}], "electron_capture": {"reaction": "F_C–Ga_Si(+2) + e⁻ → F_C–Ga_Si(+1)", "centre": "attractive", "energy_released_eV": {"HSE06": 1.49, "DD-r²SCAN": 1.75, "HISS": 1.67, "r²SCAN": 1.4}, "barrier_on_the_curves_eV": {"HSE06": "not found, as the level stops moving", "DD-r²SCAN": "not found, as the level stops moving", "HISS": "not found, as the level stops moving", "r²SCAN": "not found, as the level stops moving"}, "Marcus's_barrier_eV": {"HSE06": 0.3, "DD-r²SCAN": 0.39, "HISS": 0.27, "r²SCAN": 0.27}, "emitted_light_eV": {"HSE06": 0.99, "DD-r²SCAN": 1.17, "HISS": 1.04, "r²SCAN": 0.92}, "absorbed_light_that_frees_the_carrier_eV": {"HSE06": 2.23, "DD-r²SCAN": 2.58, "HISS": 2.57, "r²SCAN": 2.1}, "no_cross_section": "The curves give none."}, "hole_capture": {"reaction": "F_C–Ga_Si(+1) + h⁺ → F_C–Ga_Si(+2)", "centre": "repulsive", "energy_released_eV": {"HSE06": 1.65, "DD-r²SCAN": 1.75, "HISS": 2.01, "r²SCAN": 1.21}, "Marcus's_barrier_eV": {"HSE06": 0.43, "DD-r²SCAN": 0.39, "HISS": 0.51, "r²SCAN": 0.16}, "emitted_light_eV": {"HSE06": 0.91, "DD-r²SCAN": 0.93, "HISS": 1.11, "r²SCAN": 0.51}, "its_width_at_0_K_eV": {"HSE06": 0.35, "DD-r²SCAN": 0.35, "HISS": 0.37, "r²SCAN": 0.34}, "absorbed_light_that_frees_the_carrier_eV": {"HSE06": 2.15, "DD-r²SCAN": 2.34, "HISS": 2.64, "r²SCAN": 1.69}, "doubts_on_the_cross_section": "With the coupling at F_C–Ga_Si(+1) instead, HSE06 gives 2.9e-22 cm².", "direct_multiphonon_cross_section_at_300_K_cm²": {"HSE06": 3.8e-21, "DD-r²SCAN": 3.4e-21, "HISS": 2.3e-22, "r²SCAN": 1.4e-18}, "its_range_among_the_hybrids_in_decades": 1.2, "in_HSE06": {"coupling_eV_per_u½Å": 0.023, "coupling_taken_at": "F_C–Ga_Si(+2)", "Sommerfeld_factor_at_300_K": 0.0028, "coefficient_at_300_K_cm³_per_s": 3.4e-14, "cross_section_cm²": {"150 K": 3.3e-22, "450 K": 1.8e-20}, "its_activation_energy_near_300_K_eV": 0.1}}, "agreement_between_methods": {"the_level_lies": {"in the gap's upper half": "HSE06 and HISS", "in the gap's lower half": "DD-r²SCAN and r²SCAN"}, "the_electron's_capture_is": {"inverted": "HSE06, DD-r²SCAN, HISS and r²SCAN"}, "the_hole's_capture_is": {"inverted": "HSE06, DD-r²SCAN, HISS and r²SCAN"}, "range_of_λ_among_the_hybrids_as_percent_of_its_mean": 21}, "atoms_in_HSE06": {"orbital_that_takes_the_carrier": "By Löwdin's projections at x = 0.5 and one k-point, which can make like atoms differ, it has 31% on Si1 (mostly p), 9% on Si3 (mostly p), 9% on Si2 (mostly p) and 9% on Ga1 (mostly p), and 9% on the half of the atoms that is furthest from the defect.", "bonds_and_near_distances_that_change_most_Å_from_+2_to_+1": ["Si1–F1 1.872 → 2.574", "Si3–F1 2.531 → 1.889", "Si2–F1 2.061 → 1.859", "Si5–C6 1.935 → 1.892", "Si4–C5 1.926 → 1.883", "Si1–C4 1.827 → 1.860"], "columns": "atom | place at x = 0, in Å from the defect's middle | move to x = 1, in Å | moments at x = 0 and 1, in μB | Bader charges likewise", "nearest_atoms": ["Ga1 | -0.98 0.60 0.30 | 0.04 -0.04 -0.01 | 0.00 0.06 | 1.34 1.31", "F1 | 0.98 -0.60 -0.30 | 0.12 0.52 -0.44 | 0.00 0.08 | -0.93 -0.99", "Si1 | 0.81 -2.38 0.28 | -0.05 -0.04 0.03 | 0.00 0.36 | 2.91 2.33", "C1 | -2.37 -0.48 -0.48 | 0.00 -0.01 0.01 | 0.00 0.01 | -2.59 -2.60", "C2 | -0.72 2.35 -0.48 | 0.00 -0.01 0.01 | 0.00 0.00 | -2.59 -2.60", "C3 | -0.73 0.47 2.21 | 0.00 -0.01 0.00 | 0.00 0.01 | -2.60 -2.60", "Si2 | 2.55 0.58 0.30 | -0.04 0.01 -0.07 | 0.00 0.04 | 2.85 2.89", "Si3 | 0.79 -0.42 -2.82 | 0.03 0.03 0.23 | 0.00 0.03 | 2.82 2.91", "C4 | 2.34 -3.08 -0.43 | -0.01 -0.01 0.01 | 0.00 0.03 | -2.86 -2.87", "C5 | -0.73 -3.06 -0.43 | -0.04 -0.07 0.01 | 0.00 0.04 | -2.85 -2.87", "C6 | 2.32 2.23 -0.44 | 0.04 0.06 0.00 | 0.00 0.00 | -2.85 -2.87", "Si4 | -0.74 -4.88 0.21 | -0.01 -0.02 0.00 | 0.00 0.03 | 2.84 2.86", "Si5 | 3.89 3.15 0.21 | 0.00 0.02 0.00 | 0.00 0.00 | 2.84 2.86"]}, "curves_in_HSE06": {"columns": "x | Q in u½Å | the cell's energy in eV above its own minimum, of F_C–Ga_Si(+2) | of F_C–Ga_Si(+1). Brackets mark a point that the curve leaves out, as one charge's electrons are changing their state there or before it, and a dash one that wasn't obtained.", "points": ["-0.75 | -2.56 | 2.688 | 2.963", "-0.62 | -2.12 | 1.469 | 1.794", "-0.46 | -1.59 | 0.622 | 0.996", "-0.39 | -1.33 | 0.381 | 0.773", "0.00 | 0.00 | 0.000 | 0.406", "0.17 | 0.57 | 0.029 | 0.384", "0.33 | 1.14 | 0.095 | 0.345", "0.50 | 1.71 | 0.183 | 0.262", "0.67 | 2.28 | 0.296 | 0.147", "0.83 | 2.85 | 0.446 | 0.044", "1.00 | 3.42 | 0.655 | 0.000", "1.31 | 4.47 | 1.301 | 0.218", "1.50 | 5.12 | 1.945 | 0.634", "1.71 | 5.84 | 2.966 | 1.427", "1.92 | 6.55 | 4.354 | 2.609"]}, "host_crystal": {"primitive_cell_Å": ["3.0779 0.0000 0.0000", "-1.5390 2.6655 0.0000", "0.0000 0.0000 10.0772"], "supercell_matrix": [[0, 4, 0], [2, -1, -1], [-5, -2, 0]], "nearest_image_Å": 12.3, "means_over_directions_in_r²SCAN": {"optical_permittivity": 6.64, "static_permittivity": 10.0, "mean_longitudinal_optical_phonon_meV": 121}, "masses_of_one_band_and_valley_in_HSE06": {"electron": {"density_of_states": 0.35, "harmonic_mean": 0.34}, "hole": {"density_of_states": 1.6, "harmonic_mean": 0.68}}}, "notes_on_the_results": {"notes_with_values_in_HSE06_unless_they_name_another_method": ["F_C–Ga_Si(+1) is never the lowest charge (a negative U), by at least 0.05 eV: +2 and 0 are equal at 1.61 eV from the valence band's edge.", "In HSE06, DD-r²SCAN, HISS and r²SCAN the level stops moving along the line before it reaches the conduction band. An excited state, which an extended curve may follow, or other motions could still take it there, so this doesn't show that electrons are captured slowly.", "In HSE06, DD-r²SCAN, HISS and r²SCAN the carrier moves to other atoms on the way to the conduction band, and the curves follow it. Its first orbital might still reach the band.", "In HSE06, DD-r²SCAN, HISS and r²SCAN an atom moves by over 0.6 Å, so one straight vibration describes the change only roughly."]}, "run_times": ["HSE06 relaxation and search for lower electronic states in our DFT code, 3 runs (160 atoms): 29 to 42 s each on one H100.", "HSE06 in our DFT code: both charges' relaxations, the points of both curves, and the searches for lower electronic states (160 atoms): 262 s on one H100.", "HSE06 relaxation of the perfect supercell, and band edges in the primitive cell, in our DFT code (160 atoms): 17 s on one H200.", "HSE06 electron–phonon couplings with the band edges in our DFT code (160 atoms): 153 s on one H100.", "DD-r²SCAN in our DFT code: both charges' relaxations, the points of both curves, and the searches for lower electronic states (160 atoms): 350 s on one H100.", "DD-r²SCAN relaxation of the perfect supercell, and band edges in the primitive cell, in our DFT code (160 atoms): 17 s on one H200.", "HISS in our DFT code: both charges' relaxations, the points of both curves, and the searches for lower electronic states (160 atoms): 303 s on one H100.", "HISS relaxation of the perfect supercell, and band edges in the primitive cell, in our DFT code (160 atoms): 24 s on one H200.", "r²SCAN in our DFT code: both charges' relaxations, the points of both curves, and the searches for lower electronic states (160 atoms): 1,645 s on 32 vCPUs (Intel Xeon 6975P-C).", "r²SCAN relaxation of the perfect supercell, and band edges in the primitive cell, in our DFT code (160 atoms): 28 s on 32 vCPUs (AMD EPYC)."]}